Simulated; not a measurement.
{"formula": "Mg4GaBi2", "space_group": "P1", "property": "Bader charges", "method": {"name": "r²SCAN, with Bader's analysis of the density", "program": "our DFT code", "known_error": "In our tests on over 100 crystals, our DFT code's and VASP's mean charges of an element differed by 0.01 e in the median, and by about 0.3 e at most, in perchlorates, where our DFT code's match a calculation with all the electrons."}, "notes": ["Sites are numbered by element in the order of the structure's list, and are given only where an element's atoms differ by 0.05 e or more.", "A Bader charge is not an oxidation state: in a salt it's usually smaller, and in an alloy it also counts how the atoms share the space.", "Our own script averages the atoms' charges, and gives any maximum of the density on a bond between two like atoms of a non-metal or metalloid to those atoms.", "Electrons between the atoms, as in an electride, count as an atom's unless the density has a maximum there.", "The values leave out spin–orbit coupling."], "structure": {"cell": {"a": 6.565, "b": 7.532, "c": 8, "alpha": 110.78, "beta": 97.96, "gamma": 105.23}, "sites": [["Mg", "1a", 0, 0, 0], ["Mg", "1a", 0.0011, 0.2816, 0.3892], ["Mg", "1a", 0.0615, 0.7785, 0.3481], ["Mg", "1a", 0.2486, 0.6823, 0.9789], ["Mg", "1a", 0.4334, 0.5138, 0.2515], ["Mg", "1a", 0.5597, 0.1109, 0.9736], ["Mg", "1a", 0.6834, 0.5343, 0.9157], ["Mg", "1a", 0.7563, -0.0015, 0.5792], ["Ga", "1a", 0.7072, 0.8752, 0.2047], ["Ga", "1a", 0.9725, 0.3894, 0.0762], ["Bi", "1a", 0.2144, 0.2484, 0.7983], ["Bi", "1a", 0.4115, 0.7125, 0.6472], ["Bi", "1a", 0.4098, 0.1062, 0.3078], ["Bi", "1a", 0.8856, 0.6341, 0.6302]], "relaxed_in": "r²SCAN", "starting_structure": "a calculated one from the Alexandria database"}, "values": {"mean_charges_e": {"Mg": 1.47, "Ga": -2.47, "Bi": -1.71}, "charges_of_unlike_sites_e": {"Mg1": 1.48, "Mg2": 1.46, "Mg3": 1.49, "Mg4": 1.5, "Mg5": 1.45, "Mg6": 1.47, "Mg7": 1.47, "Mg8": 1.46, "Bi1": -1.78, "Bi2": -1.62, "Bi3": -1.83, "Bi4": -1.61}, "mean_basin_volumes_Å3": {"Mg": 8.4, "Ga": 42.5, "Bi": 48.1}}, "ground_state": {"method": "r²SCAN", "program": "our DFT code", "energy_above_hull_meV_per_atom": 144, "magnetic_order": "none"}, "run_times": {"this_property": ["Our DFT code, r²SCAN single point with Bader charges (14 atoms, 288 k-points): 58 s on 16 vCPUs (AMD EPYC)."]}}